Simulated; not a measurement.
{"formula": "BaO", "space_group": "Fm-3m", "property": "the elastic constants, and the bulk, shear and Young's moduli, in HSE06+D3", "method": {"name": "small strains in HSE06, starting from the crystal as relaxed in HSE06+D3", "program": "dft", "run_in": "HSE06+D3", "as_run": ["The DFT code strained the relaxed crystal in HSE06+D3. Its stresses are corrected for a coarse k-mesh by runs of r²SCAN+rVV10."], "in_general": "The crystal is relaxed in HSE06, with D3 dispersion if its ground state is in HSE06+D3 or has layers, chains or molecules, and strained slightly along each independent direction, in its magnetic order. Each cell's atoms are relaxed on a coarse k-mesh, and r²SCAN's change of stress on a fine one corrects for that, except in magnetic, correlated or nearly gapless insulators. The moduli are Hill's means at 0 K. The DFT code relaxes the crystal and each strained cell's atoms, and gives the stresses. Our own scripts combine them and fit the constants."}, "notes": ["The DFT code strained the relaxed crystal in HSE06+D3. Its stresses are corrected for a coarse k-mesh by runs of r²SCAN+rVV10."], "structure": {"cell": {"a": 5.462}, "sites": [["Ba", "4a", 0, 0, 0], ["O", "4b", 0.5, 0.5, 0.5]], "relaxed_in": "HSE06+D3", "starting_structure": "a measured one from the Crystallography Open Database"}, "values": {"bulk_modulus_in_HSE06+D3_in_GPa": 83, "shear_modulus_in_HSE06+D3_in_GPa": 40, "Young's_modulus_in_HSE06+D3_in_GPa": 104}, "notes_on_the_results": {"notes": ["Elastic constants in GPa (atoms relaxed under strains of about 1%): C₁₁ = 148, C₁₂ = 50.6, C₄₄ = 35.5.", "A polycrystal, by Hill's mean: bulk modulus 83.1 GPa, shear modulus 40.3 GPa, Young's modulus 104 GPa, Poisson's ratio 0.29.", "Held at the hybrid's lattice and not its own, and with its atoms relaxed, r²SCAN+rVV10 gives a bulk modulus of 90.9 GPa and a shear modulus of 39.9 GPa."]}, "run_times": {"this_calculation": ["r²SCAN+rVV10 relaxation in a fixed cell for the elastic constants, 3 runs (2 atoms, 432 k-points, 1 step): 3 to 27 s each on 4 vCPUs (Intel Xeon), summing to 48 s.", "HSE06+D3 relaxation in a fixed cell for the elastic constants, 2 runs (2 atoms, 5×5×5 k-mesh, 1 step): 3 s each on 16 vCPUs (Intel Xeon).", "r²SCAN+rVV10 single point for the elastic constants, 4 runs (2 atoms): from 2 s (5×5×5 k-mesh) to 2 s (432 k-points) on 4 vCPUs (Intel Xeon), summing to 8 s.", "Together these used 5.3 vCPU-minutes."]}}